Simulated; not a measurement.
{"formula": "ZnFeAlO4", "space_group": "Imma", "property": "surface energy and band edges", "of": {"face": "(1 1 0)", "termination": "half a plane of Zn, with FeAlO4 at 1.03 Å beneath it as cut"}, "method": {"name": "r²SCAN+U (U = 2.5 eV on Fe) on a slab, with HSE06 for the band edges that are marked so", "program": "dft", "known_error": "Magnets with a gap are untested, and on ten faces of other crystals ionisation energies were on average 0.8 eV too low in r²SCAN and 0.4 eV off in HSE06, and up to 1.7 and 1.1 too low. No slab in those tests had a U."}, "notes": ["The slab was started in the crystal's magnetic order, and no other was tried at the face.", "The moments are sizes, for each element's outermost atoms, however deep those lie. Each is within a sphere whose radius is about 0.4 of its atom's shortest bond, so a change in that bond at the face changes the value by that alone.", "The cut leaves half of one plane on each side, and a face that ends in a whole plane can have very different values.", "With a U, the d or f electrons at a face may have several states, and no other was sought.", "The slab is bare and stoichiometric. A learned potential (PET-OMat) chose its cut and starting positions, from which r²SCAN+U relaxed it, with its middle held. A reconstruction may have been missed.", "The remaining notes are on the crystal's structure and ground state.", "In our tests on oxides, the gap in r²SCAN with a U missed measured ones by 0.5 eV on average, and was about as often too wide as too narrow.", "r²SCAN+U can choose the wrong magnetic order, or give one to a crystal that really has none."], "caution": "Some of these results are doubtful; see the notes after them.", "structure": {"cell": {"a": 5.88, "b": 5.791, "c": 8.305}, "sites": [["Zn", "4e", 0, 0.25, 0.6242], ["Fe", "4c", 0.25, 0.25, 0.25], ["Al", "4a", 0, 0, 0], ["O", "8h", 0, 0.0149, 0.2297], ["O", "8i", 0.2182, 0.25, 0.0064]], "relaxed_in": "r²SCAN+U (U = 2.5 eV on Fe)", "starting_structure": "a guess, made by putting other elements into another crystal's structure, and relaxing or resizing it with learned potentials", "slab": {"atoms": 140, "thickness_A": 20.6, "surface_cell": {"a": 8.25, "b": 8.3, "gamma": 90.0}}}, "values": {"surface_energy_J_per_m2": 1.35, "ionisation_energy_eV": 5.77, "electron_affinity_eV": 3.76, "ionisation_energy_hse06_eV": 6.47, "electron_affinity_hse06_eV": 3.46, "gap_at_face_eV": 2.01, "tensile_surface_stress_averaged_over_directions_N_per_m": 1.3, "outer_atoms_move_out_from_slab_middle_A": {"Zn": -0.71}, "moment_within_spheres_of_topmost_atoms_μB": {"Fe": 3.86}, "their_moment_within_spheres_in_the_crystal_μB": {"Fe": 4.0}}, "ground_state": {"method": "r²SCAN+U", "program": "dft", "energy_above_hull_meV_per_atom": 13, "magnetic_order": "antiferromagnetic"}, "notes_on_the_results": {"notes": ["Relaxing moves Zn atoms by up to 1.2 Å, so the values are of a face that has rearranged, and may no longer end as it was cut.", "The cut breaks 5.8 Al–O (1.93 Å), 5.8 Fe–O (2.01 Å) and 5.8 Zn–O (1.96 to 1.98 Å) bonds per nm², for the two new faces together."]}, "run_times": {"this_property": ["The learned potential PET-OMat, first guess at the structure, which DFT may not use (28 atoms): 9 s on 4 vCPUs (Intel Xeon).", "The learned potential PET-OMat, screening and relaxations of candidate slabs, 4 runs: from 67 s (at most 96 atoms, 1 face) to 11 min (at most 200 atoms, 6 faces) on 16 vCPUs, summing to 17 min.", "r²SCAN+U relaxation in a fixed cell, 6 runs (spin-polarised, cell with vacuum): from 76 s (56 atoms, 9 k-points, 6 steps) to 15 min (140 atoms, 12 k-points, 11 steps) on 16 vCPUs, summing to 29 min.", "r²SCAN+U single point, 18 runs (spin-polarised): from 29 s (28 atoms, 120 k-points) to 12 min (84 atoms, 100 k-points, cell with vacuum) on 16 vCPUs, summing to 80 min.", "r²SCAN+U single point, 3 runs (28 atoms, spin-polarised): from 32 s (54 k-points) to 41 s (48 k-points) on 4 vCPUs (Intel Xeon), summing to 1.9 min.", "r²SCAN+U single point with band energies, 3 runs (spin-polarised, cell with vacuum): from 7.3 min (84 atoms, 16 k-points, bands at 38 k-points) to 15 min (140 atoms, 15 k-points, bands at 18 k-points) on 16 vCPUs (Intel Xeon), summing to 34 min.", "r²SCAN+U single point with band energies (28 atoms, 24 k-points, bands at 1 k-point, spin-polarised): 22 s on 4 vCPUs (Intel Xeon).", "HSE06 single point, 4 runs (spin-polarised): from 39 s (28 atoms, 24 k-points) to 12 min (84 atoms, 6 k-points, cell with vacuum) on 16 vCPUs, summing to 16 min.", "Together these used 47 vCPU-hours.", "These runs were for 6 cuts of its faces together."]}}